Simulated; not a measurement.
{"formula": "CoMoTeO6", "space_group": "P2_12_12", "property": "orbital make-up of the electronic states", "method": {"name": "r²SCAN+U+rVV10 (U = 2.3 eV on Co and 2.7 eV on Mo), with Löwdin's projections of the states", "program": "our DFT code", "known_error": "In our tests on eleven compounds of Cr to Ni, VASP's U, which acts on other orbitals than our DFT code's, gave the d states 1 to 9 points more of the valence edge, in one made the lowest empty state another band's, and moved the d states' centre up by up to 0.4 eV and the anion's p down by up to 0.6 in the five where those were compared, while another choice of orbitals often changes a share by 10 to 60% of itself."}, "notes": ["Our DFT code projects the states on free atoms' orbitals, made orthogonal by Löwdin's method, and our own script averages over energy, so counts and shares are approximate.", "A shell's centre is the mean energy of the middle 80% of its filled states, over all its element's atoms, and its marks are the means around their 10% and 90% points. Its count includes its share of the bonds, so a formally empty shell has one too.", "What a shell has below the lowest energy that is counted, as in the 2s bands of N, O and F, is left out, so its count can be short.", "Energies are from the valence-band top, and states are counted down to −12 eV, or −17 for Te 5s. A shell may have gaps between its marks, so its centre is a mean and needn't be a level. Weight in a distant band can pull a mark far out, and the centre too.", "The U lowers the filled states of the shell that it acts on and raises the empty ones, so these figures depend on its size.", "The shares of the highest filled and the lowest empty state are means over any states that are degenerate with them. Those within 0.3 eV can differ, since a flatter band nearby can outweigh that state.", "The rest of the states lies in shells that aren't named, such as most elements' outer s, or in no orbital, as between the atoms. Most metals' empty p shells aren't projected on, so their neighbours' counts and shares take in part of that weight.", "These states are calculated without spin–orbit coupling, which would split Te 5p.", "The remaining notes are on the crystal's structure and ground state.", "In our tests on oxides, the gap in r²SCAN with a U missed measured ones by 0.5 eV on average, and was about as often too wide as too narrow.", "r²SCAN+U+rVV10 can choose the wrong magnetic order, or give one to a crystal that really has none."], "caution": "The crystal's structure or ground state is in some doubt; see the notes after the results.", "structure": {"cell": {"a": 5.057, "b": 5.219, "c": 8.758}, "sites": [["Co", "2a", 0, 0, 0.0234], ["Mo", "2b", 0, 0.5, 0.6912], ["Te", "2b", 0, 0.5, 0.25], ["O", "4c", 0.1572, 0.711, 0.5722], ["O", "4c", 0.2195, 0.3183, 0.1098], ["O", "4c", 0.2448, 0.8146, 0.2034]], "relaxed_in": "r²SCAN+U+rVV10 (U = 2.3 eV on Co and 2.7 eV on Mo)", "starting_structure": "a measured one from the Crystallography Open Database"}, "values": {"filled_shells": {"Co 3d": {"electrons_per_atom": 7.2, "centre_eV": -2.44, "lower_mark_eV": -5.0, "upper_mark_eV": -0.3}, "Mo 4d": {"electrons_per_atom": 3.4, "centre_eV": -4.65, "lower_mark_eV": -6.3, "upper_mark_eV": -2.8}, "Te 5s": {"electrons_per_atom": 1.4, "centre_eV": -8.2, "lower_mark_eV": -10.4, "upper_mark_eV": -0.9}, "Te 5p": {"electrons_per_atom": 1.8, "centre_eV": -4.73, "lower_mark_eV": -6.8, "upper_mark_eV": -1.1}, "O 2p": {"electrons_per_atom": 4.9, "centre_eV": -3.27, "lower_mark_eV": -6.0, "upper_mark_eV": -1.2}}, "shares_within_0.3_eV_of_the_valence_band_top_percent": {"Co 3d": 63, "O 2p": 32, "Te 5p": 2, "Te 5s": 1, "Mo 4d": 1, "the rest": 2}, "shares_within_0.3_eV_of_the_conduction_band_bottom_percent": {"Mo 4d": 49, "O 2p": 27, "Te 5p": 14, "Co 3d": 2, "the rest": 7}, "shares_of_the_highest_filled_state_percent": {"Co 3d": 54, "O 2p": 41, "Te 5p": 1, "Mo 4d": 1, "Te 5s": 1, "the rest": 2}, "shares_of_the_lowest_empty_state_percent": {"Mo 4d": 47, "O 2p": 25, "Te 5p": 18, "Co 3d": 1, "the rest": 8}}, "ground_state": {"method": "r²SCAN+U+rVV10", "program": "our DFT code", "energy_above_hull_meV_per_atom": 12, "magnetic_order": "antiferromagnetic"}, "notes_on_the_results": {"notes": ["The remaining notes are on the crystal's structure and ground state.", "The electrons with a U may settle in several states, and this is the lowest that a search found in this cell."]}, "run_times": {"this_property": ["Our DFT code, r²SCAN+U+rVV10 single point with density of states (18 atoms, 75 k-points, 847-point k-mesh for the density of states, spin-polarised): 2.1 min on 16 vCPUs (AMD EPYC)."]}}